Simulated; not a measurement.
{"material": "amorphous Si₅₇Zr₂₂Mg₂₁ oxynitride with 5% N", "nominal_atomic_percent": {"Mg": 7.65, "N": 3.18, "O": 60.41, "Si": 20.75, "Zr": 8.01}, "how_its_cells_were_made": "The learned potential PET-MAD-S 1.6 cooled 6 melts of about 100 atoms (starting temperature 3700 to 4300 K) at 82 to 94 K/ps, with its pressure corrected to DFT's, to 45% of their starting temperature, and then to 300 K in a few ps. VASP, in r²SCAN+rVV10 without spin, then relaxed each glass's atoms and volume at 0 K. Springs kept the hot anions from pairing. So fast a quench leaves more disorder than a real glass has, and the composition may really crystallise or unmix.", "cells": 6, "density": {"method": "The volume that VASP's r²SCAN+rVV10 gave after the learned potential's quench.", "known_error": "It was 4% from the measured density (root mean square) in 45 oxide glasses and dense films.", "g_per_cm3": 3.29}, "thermal_conductivity": {"method": "Calculated by the harmonic theory of Allen and Feldman, in r²SCAN+rVV10 without spin, by our plane-wave PAW DFT code. That relaxed each cell's atoms again at its volume, to 0.003 eV/Å, and found its force constants by perturbation theory, at 500 eV and Γ. They were interpolated to 4×4×4 wavevectors, with the long-ranged forces of the Born charges. A mode's diffusivity sums its couplings to the others by the heat flux, and we gave that sum's delta function a Gaussian's standard deviation of 1.3 to 1.4 meV, which is four spacings of the lower half of the modes. The modes have Bose–Einstein statistics, and the structure is frozen at every temperature. Anharmonicity, the long free paths of sound waves, any electrons' heat and a film's interfaces are left out.", "known_error": "It usually reads low, and it failed its check on films. For about 55 bulk oxide glasses at room temperature, it gave a median 0.8 of the measured value, and 0.65 to 1.1 for eight in ten. About a quarter of those were measured as diffusivities, which we multiplied by our own heat capacities. For 19 oxide and nitride films the median was 0.8 too, but that range was 0.5 to 1.6, and it predicted the changes between one laboratory's films no better than assuming none. In–Zn and In–Ga–Zn oxides read 0.45 to 0.75, and no oxide of Hf or Zr could be checked. Other temperatures are nearly unchecked, and the cold values can be much lower still, as Si₃N₄'s was at 100 K.", "numerical_tests": "In tests on three to fourteen oxide cells each, other k-points, a higher cutoff or HSE06 moved the value at 300 K by under 2%. Twice the atoms moved Al₂O₃'s by 2%, and SiO₂'s by −1 ± 8%. VASP's force constants, with our own sum, agreed within 3% in two cells.", "at_300_k_w_per_m_k": 0.883, "its_standard_error_over_the_cells": 0.005, "by_cell_at_300_k_w_per_m_k": {"1": 0.886, "2": 0.876, "3": 0.863, "4": 0.89, "5": 0.897, "6": 0.888}, "thermal_diffusivity_at_300_k_mm2_per_s": 0.415, "by_temperature_w_per_m_k": {"100 K": 0.433, "150 K": 0.61, "200 K": 0.732, "250 K": 0.819, "300 K": 0.883, "400 K": 0.969, "500 K": 1.02, "600 K": 1.05}}, "minimum_thermal_conductivity": {"method": "Cahill and Pohl's formula, for comparison, with the speeds of sound from Voigt's averages of VASP's r²SCAN+rVV10 elastic constants. For those a learned potential proposed how the ions follow a strain.", "known_error": "For about 75 oxides and nitrides, the value at 300 K was a median 1.0 times the measured one, and 0.7 to 1.6 for eight in ten. Such cells' Young's moduli average about a fifth under the measured ones, so the speeds are probably a tenth low.", "longitudinal_and_transverse_speeds_km_per_s": [5.99, 3.4], "at_300_k_w_per_m_k": 1.1, "at_high_temperature_w_per_m_k": 1.3}, "thermodynamics": {"method": "Our harmonic sums over the same r²SCAN+rVV10 modes of our DFT code, at constant volume.", "known_error": "They weren't checked against measurements. They leave out anharmonicity, expansion, the glass transition and the configurational entropy.", "heat_capacity_j_per_g_k": {"100 K": 0.232, "150 K": 0.37, "200 K": 0.483, "250 K": 0.574, "300 K": 0.646, "400 K": 0.751, "500 K": 0.818, "600 K": 0.863}, "vibrational_entropy_at_300_k_j_per_k_and_mole_of_atoms": 15.4, "zero_point_energy_mev_per_atom": 91.1}, "vibrations": {"method": "Our sums over the same harmonic r²SCAN+rVV10 modes and Allen–Feldman diffusivities of our DFT code, with the cells pooled. A participation ratio is 1 where all atoms share a mode's energy equally.", "known_error": "They weren't checked against measurements. In four cells of various glasses, VASP's wavenumbers agreed within about 5 cm⁻¹ (root mean square). So small a cell describes the lowest band poorly, and overstates a localised mode's participation ratio.", "columns": ["per cent of the modes", "their mean diffusivity in mm²/s", "per cent of the conductivity at 300 K", "their mean participation ratio at Γ", "per cent of the infrared intensity at Γ, by the Born charges of every cell"], "by_wavenumber_per_cm": {"0 to 100": [5.1, 0.845, 15.9, 0.35, 0.4], "100 to 200": [13.9, 0.578, 28.5, 0.41, 1.9], "200 to 300": [14.9, 0.449, 22.0, 0.43, 6.0], "300 to 400": [13.8, 0.341, 13.9, 0.43, 8.6], "400 to 500": [12.2, 0.288, 9.0, 0.42, 11.7], "500 to 600": [9.5, 0.255, 5.2, 0.34, 8.9], "600 to 700": [5.3, 0.18, 1.7, 0.23, 6.3], "700 to 800": [4.8, 0.149, 1.0, 0.21, 6.1], "800 to 900": [4.7, 0.116, 0.6, 0.13, 10.5], "900 to 1000": [6.6, 0.193, 1.0, 0.16, 18.8], "1000 to 1100": [5.8, 0.238, 0.9, 0.15, 13.5], "1100 to 1200": [2.7, 0.195, 0.3, 0.08, 5.6], "1200 to 1300": [0.7, 0.073, 0.0, 0.03, 1.7]}}, "dielectric_response": {"method": "Perturbation theory in r²SCAN+rVV10 by our DFT code, on a shifted 2×2×2 mesh, with the ions' part from the harmonic modes at Γ. One soft mode can dominate that part in a cell, so these are medians over every cell.", "known_error": "These weren't themselves checked against measurements. In 356 oxide cells both constants were a median 2% above those of a method in VASP, whose static constant erred by about 25% against measured oxides. That one was 1.6 to 1.8 times too high for five of nine films with much La or Zr, and only 0.4 to 0.6 of the four highest measured constants, those of Nb₂O₅, SrTa₂O₆, LaLuO₃ and a bismuth borate.", "electronic_dielectric_constant": 2.97, "static_dielectric_constant": 8.74, "mean_born_charges_e": {"Mg": 2.12, "N": -2.24, "O": -1.89, "Si": 3.31, "Zr": 4.57}}, "run_times": ["r²SCAN+rVV10 relaxation, perturbation theory with a field and Allen–Feldman sums in our DFT code, 6 runs (97 to 104 atoms): 439 to 497 s each on 16 vCPUs (AMD EPYC)."]}